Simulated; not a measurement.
{"formula": "NaVO3", "space_group": "C2/c", "property": "the formation energy and the cohesive energy", "method": {"name": "the RPA on formation and cohesion, starting from the crystal as relaxed in r²SCAN", "program": "VASP 6.6.1", "as_run": ["VASP calculated the energy by the RPA, with exact exchange, on r²SCAN's orbitals, for the structure that r²SCAN relaxed, and moved no atom."], "by_quantity": ["formation energy: RPA"], "in_general": "Exact exchange plus correlation in the random-phase approximation (RPA), on r²SCAN's orbitals, for the relaxed crystal, its elements and most free atoms, without vibrations. It takes metals and magnets. In our tests it missed 41 measured formation enthalpies by 0.05 eV per atom on average, and r²SCAN by 0.07. Twelve light insulators' cohesive energies were 0.1 to 0.4 eV per atom below the measurements in Goldzak et al. (2022). VASP gives the exchange and correlation energies. In a second check, our DFT code repeats them for the crystal and most elements, but no free atom. Our own scripts combine and extrapolate runs with several cutoffs, k-meshes, boxes and frozen cores.", "caveats": ["In our tests the RPA bound most nonmagnetic oxides and fluorides too weakly, usually by under 0.1 eV per atom, and at worst by about 0.2.", "The error is judged from the changes with the k-mesh and from tests against a second program. It leaves out the RPA's own error.", "The RPA's orbitals, r²SCAN's and not PBEsol's, were chosen here partly because they matched measured energies and volumes slightly better, in tests that may have included this crystal.", "In our tests on seven salts of Na, the RPA's formation energies on r²SCAN's orbitals were lower in VASP than in a second program, by 0.02 to 0.04 eV per atom.", "It was published in Cc, but has C2/c within 0.1 Å."]}, "notes": ["VASP calculated the energy by the RPA, with exact exchange, on r²SCAN's orbitals, for the structure that r²SCAN relaxed, and moved no atom.", "The error is judged from the changes with the k-mesh and from tests against a second program. It leaves out the RPA's own error. Between two forms of one formula the elements cancel, which usually leaves an error of 0.01 to 0.025 eV per atom. The calculations went as far as 16 k-points for NaVO₃, with reduced cutoffs on the finest mesh."], "caution": "Some of these results are doubtful; see the notes after them.", "structure": {"cell": {"a": 10.615, "b": 9.424, "c": 5.877, "beta": 109.62}, "sites": [["Na", "4e", 0, 0.088, 0.25], ["Na", "4e", 0, 0.7159, 0.25], ["V", "8f", 0.2078, 0.4102, 0.2327], ["O", "8f", 0.1276, 0.1001, 0.6662], ["O", "8f", 0.1434, 0.2513, 0.1738], ["O", "8f", 0.1476, 0.4967, 0.4498]], "relaxed_in": "r²SCAN", "starting_structure": "a measured one from the Crystallography Open Database"}, "values": {"formation_energy_by_the_RPA_in_eV_per_atom": -2.37, "cohesive_energy_by_the_RPA_in_eV_per_atom": null}, "notes_on_the_results": {"notes": ["Formation energy by the RPA: −2.37 ± 0.03 eV per atom, from bcc Na (space group Im-3m), bcc V (space group Im-3m) and O₂ molecules, whose energies were found beforehand. In our tests on seven salts of Na, the RPA's formation energies on these orbitals were 0.02 to 0.04 eV per atom lower in VASP than in our DFT code, or 0.04 to 0.09 eV for each Na atom. Solid Na and V are as r²SCAN+rVV10 relaxed them.", "r²SCAN itself gives a formation energy of −2.502 eV per atom. In our tests the RPA bound most nonmagnetic oxides and fluorides too weakly, usually by under 0.1 eV per atom, and at worst by about 0.2.", "There is no cohesive energy by the RPA, since this set-up has no energy for a free atom of V. r²SCAN itself gives a cohesive energy of 5.36 eV per atom."], "on_the_method": {"caveats": ["Formation energy by the RPA: −2.37 ± 0.03 eV per atom, from bcc Na (space group Im-3m), bcc V (space group Im-3m) and O₂ molecules, whose energies were found beforehand. In our tests on seven salts of Na, the RPA's formation energies on these orbitals were 0.02 to 0.04 eV per atom lower in VASP than in our DFT code, or 0.04 to 0.09 eV for each Na atom."], "uncertainty_of_the_calculation": {"formation energy": "0.03 eV per atom"}}}, "run_times": {"this_calculation": ["Choice of k-meshes: 2 s on 4 vCPUs (AMD EPYC).", "VASP, r²SCAN ground state, 4 runs (20 atoms): from 81 s (3 k-points) to 14 min (6×6×6 k-mesh) on 16 vCPUs, summing to 20 min.", "VASP, RPA@r²SCAN total energy with its ground state (20 atoms, 3 k-points, 540 eV cutoff, all bands, 360 eV response cutoff): 84 min on 32 vCPUs (AMD EPYC).", "VASP, RPA@r²SCAN total energy at reduced cutoffs with its ground state (20 atoms, 3 k-points, 400 eV cutoff, bands to 220 eV, 150 eV response cutoff): 5.4 min on 16 vCPUs (AMD EPYC).", "VASP, RPA@r²SCAN total energy at reduced cutoffs with its ground state, 2 runs (20 atoms, 400 eV cutoff, bands to 220 eV, 150 eV response cutoff): 21 min (2×2×2 k-mesh) and 36 min (16 k-points) on 32 vCPUs (AMD EPYC).", "Together these used 82 vCPU-hours."]}}